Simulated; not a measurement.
{"formula": "ZrGeTe4", "space_group": "Cmc2_1", "property": "quasiparticle band gap", "method": {"name": "G₀W₀ from r²SCAN, without phonons or spin–orbit coupling, but for the values that name the coupling", "program": "dft", "known_error": "In our tests on nine chalcogenides, nitrides and silicides of early transition metals, G₀W₀ from r²SCAN missed the measured gap by 0.15 eV on average, and was usually too wide."}, "notes": ["For the gap with spin–orbit coupling, each band edge is moved as the coupling moves it in r²SCAN.", "The DFT code gives the quasiparticle levels, and our own scripts extrapolate them in plane waves and k-points and interpolate them onto a denser mesh of k-points.", "Coordinates of k are in the reciprocal axes of the conventional cell."], "values": {"band_gap_eV": 0.78, "gap_type": "indirect", "valence_top_at": "zone-boundary point k = (0, 1, 0)", "conduction_bottom_at": "zone-boundary point k = (0, 0, 0.5)", "least_direct_gap_eV": 0.89, "least_direct_gap_at": "zone-boundary point k = (0, 1, 0)", "numerical_error_eV": 0.06, "quasiparticle_weight_at_valence_top": 0.75, "quasiparticle_weight_at_conduction_bottom": 0.74, "gap_between_the_same_states_in_r²SCAN_eV": 0.47, "gap_between_the_same_states_with_bare_exchange_eV": 5.1, "band_gap_with_spin_orbit_eV": 0.68, "least_direct_gap_with_spin_orbit_eV": 0.79}, "measured": ["Measured: band gap 0.5 eV (photoresponse onset).", "Measured: optical gap 0.5 eV (roughly, an indirect gap, at room temperature, from a Tauc plot, on bulk flakes)."], "structure": {"cell": {"a": 4.007, "b": 16.194, "c": 11.078}, "sites": [["Zr", "4a", 0, 0.1529, 0], ["Ge", "4a", 0, 0.2716, 0.1911], ["Te", "4a", 0, 0.1208, 0.7264], ["Te", "4a", 0, 0.2217, 0.4233], ["Te", "4a", 0, 0.3994, 0.6859], ["Te", "4a", 0, 0.4815, 0.4698]], "relaxed_in": "r²SCAN+rVV10", "starting_structure": "a measured one from the Crystallography Open Database"}, "ground_state": {"method": "r²SCAN+rVV10", "program": "dft", "energy_above_hull_meV_per_atom": 0, "band_gap_eV": 0.46, "band_gap_with_spin_orbit_eV": 0.37, "magnetic_order": "none"}, "notes_on_the_results": {"notes": ["G₀W₀ starts from r²SCAN without rVV10, whose gap on this structure is 0.47 eV.", "On 20 k-points, with the screening and the empty bands cut off at 100 eV, G₀W₀'s gap is an unconverged 0.75 eV. Extrapolating the mesh, from 10 and 20 points, changes that by −0.02 eV. Extrapolating the basis, by runs with harder PAW files and cutoffs of up to 260 eV on a coarser mesh, and by a remainder that is fitted to higher cutoffs in small cells, changes it by +0.05 eV. An edge lies between the mesh's points, where the correction is interpolated. The numerical error is about ±0.06 eV, mostly from the basis."]}, "run_times": {"this_property": ["G₀W₀@r²SCAN quasiparticle energies with their ground state, 3 runs (12 atoms): from 47 s (3 k-points, 906 bands, 100 eV screening cutoff) to 2.8 min (10 k-points, 906 bands, 100 eV screening cutoff) on 4 vCPUs (Intel Xeon), summing to 5.2 min.", "G₀W₀@r²SCAN quasiparticle energies with their ground state, 2 runs (12 atoms): 77 s (3 k-points, 1,820 bands, 165 eV screening cutoff) and 86 s (20 k-points, 906 bands, 100 eV screening cutoff) on 16 vCPUs (AMD EPYC).", "G₀W₀@r²SCAN quasiparticle energies with their ground state (12 atoms, 3 k-points, 3,512 bands, 260 eV screening cutoff): 2.8 min on 60 vCPUs (AMD EPYC).", "r²SCAN+rVV10 single point with band energies, 2 runs (12 atoms, 81 k-points): 18 s (bands at 10 k-points) and 25 s (bands at 2 k-points) on 4 vCPUs.", "r²SCAN single point, 2 runs (12 atoms): 9 s (24 k-points) and 18 s (120 k-points) on 4 vCPUs (AMD EPYC).", "r²SCAN single point with band energies (12 atoms, 81 k-points, bands at 100 k-points): 24 s on 16 vCPUs (AMD EPYC).", "r²SCAN single point with band energies, 2 runs (12 atoms, 81 k-points): 25 s (bands at 2 k-points) and 30 s (bands at 18 k-points) on 4 vCPUs.", "r²SCAN+SOC single point with band energies (12 atoms, 81 k-points, with a search for the band edges over many further k-points): 33 s on 16 vCPUs (AMD EPYC).", "Together these used 4.3 vCPU-hours."]}}